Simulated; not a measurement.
{"formula": "K2LiAlP2", "space_group": "Ibam", "property": "point defect", "of": {"defect": "P vacancy"}, "method": {"name": "r²SCAN supercell at one k-point, searched from several starting structures in PBEsol, corrected for its size, and set against HSE06's band edges", "program": "VASP 6.6.1, with our DFT code for the band edges and the permittivity, and pydefect 0.10.1 for the correction", "known_error": "Seven anion vacancies' levels were 0.6 eV from measured ones on average; formation energies were 0.5 eV off for Schottky and Frenkel pairs, nearly all in halides, and a like calculation of neutral oxygen vacancies was 0.8 eV off."}, "notes": ["Charges from +3 to −3 were calculated, in a supercell of 60 atoms whose images lie 12.1 Å apart. There, at one mean-value k-point, away from Γ, VASP relaxed 19 defect structures with PBEsol, and then, with r²SCAN, the best at each charge that the defect held. A relaxation stops, often at its first step in the second functional, once it is predicted to gain under 4 meV more in the first or 8 meV in the second, and that gain is counted. One that runs out of steps may have up to 50 meV left. The size correction (after Kumagai and Oba) uses a static permittivity of 8.3 to 11.1 by axis.", "The remaining notes are on the crystal's structure and ground state.", "The gap in r²SCAN is typically 20 to 30% too narrow, by our tests."], "caution": "Some of these results are doubtful; see the notes after them.", "structure": {"cell": {"a": 6.145, "b": 14.741, "c": 6.092}, "sites": [["K", "8j", 0.2265, 0.1741, 0], ["Li", "4a", 0, 0, 0.25], ["Al", "4b", 0.5, 0, 0.25], ["P", "8j", 0.2207, 0.4114, 0]], "relaxed_in": "r²SCAN", "starting_structure": "a calculated one from the Materials Project"}, "values": {"host_band_gap_eV": 2.64, "stable_charges": [2, 1, 0, -1], "transition_levels": [{"charges": "+2/+1", "above_valence_band_eV": 0.38, "below_conduction_band_eV": 2.27}, {"charges": "+1/0", "above_valence_band_eV": 1.85, "below_conduction_band_eV": 0.79}, {"charges": "0/-1", "above_valence_band_eV": 2.59, "below_conduction_band_eV": 0.06}], "formation_energy_with_fermi_level_at_valence_band_top_eV": {"+3": -0.25, "+2": -0.41, "+1": -0.03, "0": 1.82, "-1": 4.42, "-2": 7.38}, "formation_energy_with_fermi_level_in_mid_gap_eV": 1.29, "growth_for_these_energies": {"favours_the_defect": "most", "chemical_potentials_from_elements_at_0_K_eV": {"P": -2.19}, "in_equilibrium_with": ["elemental K", "solid LiAl from the Materials Project"]}, "opposite_growth": {"chemical_potentials_from_elements_at_0_K_eV": {"P": -0.34}, "in_equilibrium_with": ["solid AlP from the Materials Project", "solid K₂P₃ from the Materials Project", "solid Li₃AlP₂ from our own calculations"], "adds_to_formation_energy_eV": 1.84}, "unpaired_electrons": {"+2": 1, "+1": 0, "0": 1, "-1": 2}, "capture_of_a_carrier": {"charge_before": 0, "captures": "hole", "zero_phonon_line_eV": 1.85, "relaxation_energy_eV": 0.29, "mean_phonon_energy_meV": 30, "huang_rhys_factor": 9.6, "classical_barrier_to_nonradiative_capture_eV": 2.13, "emission_peak_if_radiative_eV": 1.56, "emission_width_at_300_K_eV": 0.3}}, "ground_state": {"method": "r²SCAN", "program": "our DFT code", "energy_above_hull_meV_per_atom": 0, "magnetic_order": "none"}, "notes_on_the_results": {"notes": ["Aligned by the mean electrostatic potential, HSE06's valence-band top lies 0.31 eV below r²SCAN's, and its conduction-band bottom 0.05 eV above r²SCAN's, whose gap is 2.28 eV with the supercell's settings. Unless it is said below, a deep level stays put while those edges move, so its depth changes by that edge's shift.", "At a charge of +2, with one unpaired electron and 60% of the atoms' spin on five P and two Al, its 2 nearest Al (at first 2.42 Å away) move about 0.2 Å outwards, and its 2 nearest Li (at first 2.64 Å away) move about 0.25 Å outwards. At a charge of +1, its 2 nearest Al (at first 2.42 Å away) move by under 0.05 Å on average, and its 2 nearest Li (at first 2.64 Å away) move about 0.15 Å outwards. At a charge of 0, with one unpaired electron and 63% of the atoms' spin on four K, its 2 nearest Al (at first 2.42 Å away) move by under 0.05 Å on average, and its 2 nearest Li (at first 2.64 Å away) move about 0.1 Å outwards. At a charge of −1, with two unpaired electrons and 58% of the atoms' spin on four K and two Al, its 2 nearest Al (at first 2.42 Å away) move about 0.05 Å inwards, and its 2 nearest Li (at first 2.64 Å away) move about 0.05 Å outwards.", "At a charge of 0 the defect can capture a hole from the valence-band top, which frees 1.85 eV. The atoms then move, by 2.2 amu^½ Å in mass-weighted distance, and give 0.29 eV to phonons, so the emission peaks at 1.56 eV. Of that relaxation, 0.13 eV is the correction for the cell's size, mostly for the ions' polarisation beyond it. The motion and its forces are only those within the cell. By the forces that set off that motion, the phonons' mean energy is 30 meV, and so the Huang–Rhys factor is 9.6. That makes the band 0.22 eV wide at half its height in the cold, and 0.30 eV at 300 K. The two states' parabolas cross 2.1 eV up, which is the classical barrier to capture without light. Any error in HSE06's gap passes into these energies. Stiff modes rule the phonons' mean energy, so the Huang–Rhys factor is a lower bound. In our tests in GaN, this method's emission peaks were 0.15 to 0.9 eV too low.", "With the Fermi level at the valence-band top, the formation energy is 11.00 eV at a charge of −3. By these runs that charge is never stable, and in a larger cell the defect may not keep it.", "With the Fermi level less than 0.20 eV above the valence-band top its energy is below zero, so it would form until it had pushed the Fermi level back.", "At a charge of −2, where it isn't stable, the last carriers may be the band's own, which only so small a cell holds near the defect. The level (0/−1) lies so near the conduction-band bottom that the charge −1 may not be stable. Each charge's spin was chosen at a k-point that splits degenerate levels, and in PBEsol unless another came close there, so a higher one may be the true one. HSE06 often makes so wide a gap too narrow, by a few tenths of an eV or, in the widest, by over 2 eV, so levels may lie further from one edge or both than is given, and one just inside the true gap may be missed. The edges' error also passes into the formation energies of charged states, and of those with a shallow or localised carrier."]}, "run_times": {"this_property": ["Our DFT code, r²SCAN single point (12 atoms, 32 k-points): 4 s on 4 vCPUs (AMD EPYC).", "Our DFT code, HSE06 single point with band energies (12 atoms, 32 k-points, bands at 8 k-points): 2.7 min on 16 vCPUs (Intel Xeon).", "Our DFT code, r²SCAN single point with band energies (12 atoms, 64 k-points, bands at 4 k-points): 10 s on 4 vCPUs (Intel Xeon).", "Our DFT code, r²SCAN DFPT Γ-point phonons, permittivity and Born charges with their ground state (12 atoms, 64 k-points, further k-points of its own for the field's response): 33 s on 4 vCPUs (AMD EPYC).", "pydefect, finite-size charge corrections, 24 runs: 1 to 4 s each on 4 vCPUs, summing to 52 s.", "Its runs, timed or not, include those on the perfect crystal, and any on an element, but not those behind its hull of competing phases."]}}